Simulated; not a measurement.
{"formula": "PdIn5", "space_group": "Pmma", "property": "optical response and colour of a metal", "method": {"name": "r²SCAN", "program": "dft", "known_error": "In our tests on 21 metals, its reflectance near 633 nm missed the measured one by 4 percentage points in the median, but by 19 to 28 in copper, TiN and AuAl₂, and in an earlier test by 38 in VN."}, "notes": ["The spectrum is that of independent particles, without local fields or spin–orbit coupling. The free electrons' damping isn't calculated, but taken as 0.1 eV. The transitions between bands are smeared by 0.1 eV, and their lifetimes, which would smooth peaks and dips, are left out.", "A reflectance is a flat surface's at normal incidence, and the colour is that of its mirror reflection in daylight. They and ε are means over polarisations. The film is free-standing and has that mean ε, and the sunlight is AM1.5G. The sphere is far smaller than the wavelength, and a value for a range is a mean over photon energy.", "The lowest plasmon is taken as the first energy at which ε₁ rises through zero with an ε₂ under 2, or under 5 if that zero is sharp. The strongest peak of energy loss can lie far higher. Over 8 eV ε₁ often grazes zero, so the plasmon can be many eV wide, and another zero could have counted. Its energy hasn't been tested against measurement."], "values": {"unscreened_plasma_energy_of_free_electrons_eV": 5.63, "least_unscreened_plasma_energy_over_polarisations_eV": 4.68, "polarisation_of_plasmon_and_onset": "along b", "lowest_plasmon_eV": 12.04, "interband_onset_eV": null, "reflectance_percent": {"450 nm": 80, "550 nm": 80, "633 nm": 80, "650 nm": 80}, "permittivity_at_633_nm": {"ε1": -30, "ε2": 26}, "interband_ε2": {"0.5 eV": 87, "0.75 eV": 101, "1 eV": 95, "1.25 eV": 76, "1.5 eV": 51, "2 eV": 25, "3 eV": 8.2, "5 eV": 3.4}, "plasmonic_quality_−ε1/ε2_at_633_nm": 1.1, "colour_CIELAB": {"L*": 92, "a*": 0, "b*": 0, "C*": 0}, "sunlight_absorbed_by_an_opaque_piece_percent": 20, "daylight_through_a_10_nm_film_percent": 14, "width_of_hyperbolic_range_eV": 0.0, "absorption_of_a_small_sphere_in_water_um2_per_um3": {"400 to 700 nm": 7.7, "700 to 1350 nm": 1.8}, "mean_interband_ε2_from_800_to_2500_nm": 84}, "structure": {"cell": {"a": 8.787, "b": 4.245, "c": 7.547}, "sites": [["Pd", "2e", 0.25, 0, 0.2024], ["In", "2a", 0, 0, 0], ["In", "2e", 0.25, 0, 0.5704], ["In", "2f", 0.25, 0.5, 0.9026], ["In", "4j", 0.057, 0.5, 0.3143]], "relaxed_in": "r²SCAN", "starting_structure": "a calculated one from the Alexandria database"}, "ground_state": {"method": "r²SCAN", "program": "dft", "energy_above_hull_meV_per_atom": 39, "magnetic_order": "none"}, "notes_on_the_results": {"notes": ["The free electrons' plasma energy is 5.63 eV (4.7 along a, 6.4 along b and 5.7 along c). The plasmon is given for light polarised along b, where the crystal conducts best. With the transitions between bands, the lowest plasmon lies at 12.04 eV, where that polarisation's ε₁ rises through zero and ε₂, with the free electrons' part, is 0.39.", "Up to 8 eV, the mean ε₂ of the transitions between bands has a local peak of 101 at 0.8 eV. For light polarised along b, the ε₂ of the transitions between bands is already over 1 at 0.3 eV, the lowest energy that is looked at, so no onset is given. A clear window, in which it stays under 1 just above the plasmon, is looked for only where the plasmon lies under 5 eV.", "At 633 nm, depending on the polarisation, it reflects 79% along a, 77% along b and 85% along c, a contrast of 7 points by the unrounded values.", "The absorption of a small sphere of it in water has no strong, clear peak between 0.5 and 5 eV, but rises to 134 μm² per μm³ by 5 eV. The sphere's plasmon needs ε₁ near −3.5 and a small ε₂.", "From 0.50 eV to 0.98 eV, ε₁ is negative for one polarisation and positive for another. But to count as hyperbolic it has to be larger in size than ε₂ in both, and no such range is 0.05 eV wide. Within that stretch it comes nearest at 0.66 eV, where ε is 27 + 100i along a, −43 + 85i along b and −14 + 137i along c.", "The remaining notes are on the crystal's structure and ground state.", "Another structure of this formula, one built by analogy with a form of PdAuIn₄, in space group P4/mmm, lies 20 meV per atom below the crystal."]}, "run_times": {"this_property": ["r²SCAN single point with independent-particle optics (12 atoms, 224 k-points, 112-point k-mesh for the optics, 175 bands, k·p interpolation between the k-points): 2.7 min on 4 vCPUs (AMD EPYC)."]}}